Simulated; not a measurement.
{"formula": "CaAlNpO6", "space_group": "P-31c", "property": "relaxed structure and formation energy", "method": {"name": "r²SCAN", "program": "dft", "known_error": "On compounds of Pa to Cm in our tests, with or without rVV10, it missed over 50 measured formation enthalpies by 0.07 to 0.08 eV per atom and 147 volumes by 2.2% on average."}, "notes": ["A learned potential took the relaxation's first steps, and DFT finished it. No distortion of lower symmetry was looked for, except any that an order of spins or orbitals brings, so the crystal may be unstable against one.", "The values with spin–orbit coupling rest on a further run, with no atom moved. All the others leave it out. With Pa to Cm we haven't tested the coupling's effect on the formation energy against measurement, and it can differ much between functionals and between programs.", "The hull is built from a list of measured and predicted phases of these elements, in the same method. Most of those were relaxed by a learned potential and then loosely by DFT, which in a few left the potential's cell as it was.", "In our tests the cohesive energies of Th to Cm missed by up to 1 eV per atom.", "The formation energy is relative to fcc Ca, fcc Al, α-Np and O₂ molecules.", "Our list of phases has no other structure of this formula, so none was compared.", "Neptunium has no stable isotope, so this crystal is radioactive.", "Where empty 5f levels set the gap, that in r²SCAN can be far narrower than a hybrid functional's, and we haven't tested it against measurement.", "With spin–orbit coupling a gap in r²SCAN is usually too narrow, so it needn't be nearer the real one than the gap without."], "values": {"formation_energy_eV_per_atom": -2.974, "energy_above_hull_meV_per_atom": 115, "cohesive_energy_eV_per_atom": 5.98, "band_gap_eV": 1.22, "gap_is_direct": true, "least_direct_gap_eV": 1.22, "density_g_per_cm3": 5.7, "volume_Å3_per_atom": 12.96, "magnetic_order": "none", "formation_energy_with_spin_orbit_eV_per_atom": -3.021, "band_gap_with_spin_orbit_eV": 1.01, "least_direct_gap_with_spin_orbit_eV": 1.01, "dimensions_of_bonding": 3, "is_polar": false, "nearest_neighbours_Å": {"Al–O": 1.91, "Np–O": 2.01, "Ca–O": 2.38}, "neighbours": {"Ca": "6 O at 2.38 Å [CaO₆ octahedron]", "Al": "6 O at 1.91 Å [AlO₆ octahedron, angles 83 to 93°]", "Np": "6 O at 2.01 Å [NpO₆ octahedron, angles 78 to 95°]", "O": "1 Al at 1.91 Å, 1 Np at 2.01 Å and 1 Ca at 2.38 Å"}, "shortest_distances_of_other_pairs_Å": {"Al–Np": 3.0, "Ca–Al": 3.9, "Ca–Np": 3.9}, "lowest_mixture_of_other_formulas": [{"formula": "CaNpO4", "space_group": "P2_1/c", "share_of_atoms": 0.667, "formation_energy_eV_per_atom": -3.252, "structure_is_from": "Alexandria"}, {"formula": "Al2O3", "space_group": "R-3c", "share_of_atoms": 0.278, "formation_energy_eV_per_atom": -3.308, "structure_is_from": "the Materials Project"}, {"formula": "O2", "space_group": "C2/m", "share_of_atoms": 0.056, "formation_energy_eV_per_atom": -0.028, "structure_is_from": "the Materials Project"}], "energy_above_that_mixture_meV_per_atom": 115}, "structure": {"cell": {"a": 5.202, "c": 9.952}, "sites": [["Ca", "2b", 0, 0, 0], ["Al", "2c", "1/3", "2/3", 0.25], ["Np", "2d", "2/3", "1/3", 0.25], ["O", "12i", 0.0146, 0.3721, 0.1446]], "relaxed_in": "r²SCAN", "before_relaxation": {"source": "a calculated one from the Alexandria database", "space_group": "P-31c", "cell": {"a": 5.241, "c": 10.106}, "sites": [["Ca", "2b", 0, 0, 0], ["Al", "2c", "1/3", "2/3", 0.25], ["Np", "2d", "2/3", "1/3", 0.25], ["O", "12i", 0.0141, 0.3716, 0.1449]]}}, "notes_on_the_results": {"notes": ["Through its 6 O, Ca shares corners with 6 Al and 6 Np. Through its 6 O, Al shares edges with 3 Np, and corners with 6 Ca. Through its 6 O, Np shares edges with 3 Al, and corners with 6 Ca.", "No moments survive from a start with parallel spins.", "The band gap is direct, at Γ."]}, "run_times": {"relaxation_and_ground_state": ["The learned potential PET-OMat, first guess at the structure, which DFT may not use (18 atoms): 9 s on 4 vCPUs (Intel Xeon).", "r²SCAN single point, 3 runs (18 atoms): from 10 s (32 k-points) to 45 s (48 k-points, spin-polarised) on 4 vCPUs (Intel Xeon), summing to 80 s.", "r²SCAN single point (18 atoms, 48 k-points, spin-polarised): 38 s on 16 vCPUs (Intel Xeon).", "r²SCAN relaxation (18 atoms, 48 k-points, 5 steps): 46 s on 4 vCPUs (Intel Xeon).", "r²SCAN single point with band energies (18 atoms, 48 k-points, bands at 51 k-points): 7 s on 16 vCPUs (Intel Xeon).", "r²SCAN single point with band energies (18 atoms, 48 k-points, bands at 3 k-points): 8 s on 4 vCPUs (Intel Xeon).", "r²SCAN+SOC single point with band energies, 2 runs (18 atoms, 32 k-points): 28 s (bands at 8 k-points) and 1.7 min (with a search for the band edges over many further k-points) on 16 vCPUs (Intel Xeon).", "Together these used 57 vCPU-minutes."]}}